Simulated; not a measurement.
{"formula": "K3HCl2", "space_group": "Immm", "property": "band gap", "method": {"name": "HSE06, without phonons or spin–orbit coupling, but for the values that name the coupling", "program": "dft"}, "notes": ["Coordinates of k are in the reciprocal axes of the conventional cell."], "values": {"band_gap_eV": 5.21, "gap_type": "indirect", "valence_top_at": "zone-boundary point k = (0.5, 0.5, 0.5)", "conduction_bottom_at": "zone-boundary point k = (0, 0.5, 0.5)", "least_direct_gap_eV": 5.49, "least_direct_gap_at": "zone-boundary point k = (0, 0.5, 0.5)", "band_gap_with_spin_orbit_eV": 5.21}, "structure": {"cell": {"a": 4.267, "b": 6.137, "c": 12.896}, "sites": [["K", "2a", 0, 0, 0], ["K", "4i", 0, 0, 0.3474], ["H", "2d", 0.5, 0, 0.5], ["Cl", "4j", 0.5, 0, 0.1704]], "relaxed_in": "r²SCAN+rVV10", "starting_structure": "a calculated one from the Alexandria database"}, "ground_state": {"method": "r²SCAN+rVV10", "program": "dft", "energy_above_hull_meV_per_atom": 16, "band_gap_eV": 4.54, "magnetic_order": "none"}, "notes_on_the_results": {"notes": ["Spin–orbit coupling doesn't change the gap in r²SCAN on this structure, and so is taken not to change HSE06's."], "on_the_method": {"known_error": "In our tests on ten ionic halides to which it gave 4 to 6 eV, HSE06 was 1.1 to 2.6 eV narrower than the measured band gap."}}, "run_times": {"this_property": ["HSE06 single point with band energies (6 atoms, 36 k-points, bands at 6 k-points): 10 s on 16 vCPUs (Intel Xeon).", "r²SCAN single point, 2 runs (6 atoms): 7 s (72 k-points) and 15 s (240 k-points) on 4 vCPUs (Intel Xeon).", "r²SCAN single point with band energies, 2 runs (6 atoms, 72 k-points): 9 s (bands at 25 k-points) and 14 s (bands at 80 k-points) on 4 vCPUs (Intel Xeon).", "r²SCAN+SOC single point with band energies (6 atoms, 72 k-points, with a search for the band edges over many further k-points): 7 s on 16 vCPUs (Intel Xeon).", "Together these used 7.5 vCPU-minutes.", "Of these, the runs added for a study of the band edges with spin–orbit coupling (methods run: r²SCAN, r²SCAN+SOC) used 4.9 vCPU-minutes.", "A calculation may also rest on runs that weren't added for it."]}}